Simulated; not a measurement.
{"formula": "Sr2YTaO6", "space_group": "P2_1/c", "property": "relaxed structure and ground state", "method": {"name": "LDA", "program": "dft", "in_general": "The crystal is relaxed with density functional theory in a plane-wave PAW code, using LDA, the local density approximation, with spin. DFT starts from a learned potential's guess (PET-MAD or PET-OMat) where that lies near the starting structure, and from the starting structure too where the guess goes far. A few collinear magnetic orders are tried wherever a moment survives, and the relaxation keeps the starting symmetry unless such an order lowers it. All this is at 0 K, for perfectly ordered crystals, without zero-point energy, spin–orbit coupling, a Hubbard U or long-range dispersion forces.", "caveats": ["Its PAW files were made for PBE, and in tests two programs' LDA formation energies typically differed by 0.01 eV per atom, and by 0.02 in oxides."]}, "structure": {"cell": {"a": 5.716, "b": 5.814, "c": 9.914, "beta": 125}, "sites": [["Sr", "4e", 0.2594, 0.0408, 0.7494], ["Y", "2a", 0, 0, 0], ["Ta", "2d", 0.5, 0, 0.5], ["O", "4e", 0.1784, 0.0272, 0.2649], ["O", "4e", 0.2678, 0.6961, 0.044], ["O", "4e", 0.3552, 0.2235, 0.0484]], "relaxed_in": "LDA", "starting_structure": "a measured one from the Crystallography Open Database", "before_relaxation": {"space_group": "P2_1/c", "cell": {"a": 5.812, "b": 5.859, "c": 10.075, "beta": 125.08}, "sites": [["Sr", "4e", 0.2557, 0.0295, 0.7497], ["Y", "2a", 0, 0, 0], ["Ta", "2d", 0.5, 0, 0.5], ["O", "4e", 0.1883, 0.0196, 0.2635], ["O", "4e", 0.2658, 0.6984, 0.0384], ["O", "4e", 0.3441, 0.2259, 0.041]]}}, "values": {"volume_Å3_per_atom": 13.49, "density_g_per_cm3": 6.66, "formation_energy_eV_per_atom": -3.542, "band_gap_eV": 3.9, "least_direct_gap_eV": 3.96, "magnetic_order": "none"}, "measured": ["Measured at 293 K: a = 5.812 Å, b = 5.859 Å, c = 10.075 Å and β = 125.08° (Howard et al., Acta Crystallographica B, 2005; COD 2100266). The relaxed volume is 3.9% smaller. In the measured cell, the relaxed fractional coordinates put every atom within 0.08 Å of its measured place."], "notes_on_the_results": {"notes": ["Relaxed Sr₂YTaO₆: space group P2_1/c, 20 atoms in the primitive cell, 13.49 Å³ per atom, 6.66 g/cm³", "Neighbours: Sr has 8 O at 2.46 to 2.89 Å [2 more O at 3.32 to 3.35 Å]. Y has 6 O (4 at 2.21 and 2 at 2.22 Å) [YO₆ octahedron]. Ta has 6 O (4 at 1.98 and 2 at 1.99 Å) [TaO₆ octahedron]. O1 has 1 Ta at 1.98 Å, 1 Y at 2.21 Å and 2 Sr at 2.46 and 2.57 Å. O2 has 1 Ta at 1.98 Å, 1 Y at 2.21 Å and 3 Sr (1 at 2.48, 1 at 2.74 and 1 at 2.88 Å). O3 has 1 Ta at 1.99 Å, 1 Y at 2.22 Å and 3 Sr (1 at 2.48, 1 at 2.72 and 1 at 2.89 Å). The shortest Sr–Y distance is 3.35 Å, Sr–Ta 3.36 Å and Sr–Sr 4.00 Å.", "Formation energy: −3.542 eV per atom, from fcc Sr (space group Fm-3m), hcp Y (space group P6_3/mmc), bcc Ta (space group Im-3m) and O₂ molecules.", "Magnetism: no moments survive from a start with parallel spins.", "Band gap (LDA): 3.90 eV, indirect, from a point near k = (0.19, 0, −0.34) to Γ. At their nearest, the two edges' k-points lie 0.24 Å⁻¹ apart. The least direct gap is 3.96 eV, at Γ. Here k is in the reciprocal axes of the conventional cell."]}, "run_times": {"this_calculation": ["LDA single point, 2 runs (20 atoms): 17 s (36 k-points, spin-polarised) and 24 s (150 k-points) on 4 vCPUs (Intel Xeon).", "LDA relaxation (20 atoms, 36 k-points, 5 steps): 16 s on 4 vCPUs (Intel Xeon).", "LDA single point with band energies, 2 runs (20 atoms, 36 k-points): 12 s (bands at 96 k-points) and 22 s (bands at 71 k-points) on 16 vCPUs (AMD EPYC).", "LDA single point with band energies (20 atoms, 36 k-points, bands at 30 k-points): 29 s on 4 vCPUs (Intel Xeon).", "Together these used 15 vCPU-minutes."]}}